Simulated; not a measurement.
{"formula": "LaCrWO6", "space_group": "P-31c", "property": "orbital make-up of the electronic states", "method": {"name": "r²SCAN+U (U = 1 eV on Cr and 3 eV on W), with Löwdin's projections of the states", "program": "our DFT code", "known_error": "In our tests on eleven compounds of Cr to Ni, VASP's U, which acts on other orbitals than our DFT code's, gave the d states 1 to 9 points more of the valence edge, in one made the lowest empty state another band's, and moved the d states' centre up by up to 0.4 eV and the anion's p down by up to 0.6 in the five where those were compared, while another choice of orbitals often changes a share by 10 to 60% of itself."}, "notes": ["Our DFT code projects the states on free atoms' orbitals, made orthogonal by Löwdin's method, and our own script averages over energy, so counts and shares are approximate.", "A shell's centre is the mean energy of the middle 80% of its filled states, over all its element's atoms, and its marks are the means around their 10% and 90% points. Its count includes its share of the bonds, so a formally empty shell has one too.", "What a shell has below the lowest energy that is counted, as in the 2s bands of N, O and F, is left out, so its count can be short.", "Energies are from the valence-band top, and states are counted down to −12 eV. A shell may have gaps between its marks, so its centre is a mean and needn't be a level. Weight in a distant band can pull a mark far out, and the centre too.", "The U lowers the filled states of the shell that it acts on and raises the empty ones, so these figures depend on its size.", "The shares of the highest filled and the lowest empty state are means over any states that are degenerate with them. Those within 0.3 eV can differ, since a flatter band nearby can outweigh that state.", "The rest of the states lies in shells that aren't named, such as most elements' outer s, or in no orbital, as between the atoms. Most metals' empty p shells aren't projected on, so their neighbours' counts and shares take in part of that weight.", "The d shell of La is wide enough to take in part of the neighbours' states, so its weight in the filled states can be too high.", "The f shell of La is empty in the free atom, so its count is mixed in from other states, and its weight in the filled states depends much on the projection.", "r²SCAN puts the empty f levels of La too low, so their share of the lowest empty states can be too high.", "These states are calculated without spin–orbit coupling, which would split W 5d.", "The remaining notes are on the crystal's structure and ground state.", "In our tests on oxides, the gap in r²SCAN with a U missed measured ones by 0.5 eV on average, and was about as often too wide as too narrow.", "With spin–orbit coupling a gap in r²SCAN+U is usually too narrow, so it needn't be nearer the real one than the gap without.", "r²SCAN+U can choose the wrong magnetic order, or give one to a crystal that really has none."], "caution": "The crystal's structure or ground state is in some doubt; see the notes after the results.", "structure": {"cell": {"a": 5.161, "c": 10.346}, "sites": [["La", "2b", 0, 0, 0], ["Cr", "2c", "1/3", "2/3", 0.25], ["W", "2d", "2/3", "1/3", 0.25], ["O", "12i", 0.0091, 0.378, 0.6458]], "relaxed_in": "r²SCAN+U (U = 1 eV on Cr and 3 eV on W)", "starting_structure": "a calculated one from the Open Quantum Materials Database"}, "values": {"filled_shells": {"La 5d": {"electrons_per_atom": 1.0, "centre_eV": -3.93, "lower_mark_eV": -5.8, "upper_mark_eV": -1.8}, "La 4f": {"electrons_per_atom": 0.2, "centre_eV": -2.78, "lower_mark_eV": -5.0, "upper_mark_eV": -1.1}, "Cr 3d": {"electrons_per_atom": 4.1, "centre_eV": -2.06, "lower_mark_eV": -5.3, "upper_mark_eV": -0.1}, "W 5d": {"electrons_per_atom": 2.9, "centre_eV": -5.29, "lower_mark_eV": -5.9, "upper_mark_eV": -3.2}, "O 2p": {"electrons_per_atom": 4.9, "centre_eV": -3.32, "lower_mark_eV": -5.6, "upper_mark_eV": -1.6}}, "shares_within_0.3_eV_of_the_valence_band_top_percent": {"Cr 3d": 60, "O 2p": 34, "W 5d": 2, "La 5d": 1, "La 4f": 1, "the rest": 3}, "shares_within_0.3_eV_of_the_conduction_band_bottom_percent": {"W 5d": 58, "O 2p": 20, "Cr 3d": 8, "La 5d": 7, "La 4f": 3, "the rest": 4}, "shares_of_the_highest_filled_state_percent": {"Cr 3d": 53, "O 2p": 42, "La 5d": 1, "La 4f": 1, "the rest": 2}, "shares_of_the_lowest_empty_state_percent": {"W 5d": 66, "O 2p": 14, "La 5d": 14, "the rest": 5}, "other_spins_edge_below_the_valence_band_top_eV": 1.34, "other_spins_edge_above_the_conduction_band_bottom_eV": 0.1, "top_and_bottom_have_opposite_spins": false}, "ground_state": {"method": "r²SCAN+U", "program": "our DFT code", "energy_above_hull_meV_per_atom": 23, "magnetic_order": "ferromagnetic", "kind_of_order_is_decided_in_this_method": false}, "notes_on_the_results": {"notes": ["The remaining notes are on the crystal's structure and ground state.", "The magnetic order is undecided, since the lowest states are too close to rank with confidence.", "The gap depends on the order: in r²SCAN+U and on the same k-points, another state, with opposed spins and no net moment, has a gap that is 0.09 eV wider."]}, "run_times": {"this_property": ["Our DFT code, r²SCAN+U single point with density of states (18 atoms, 108 k-points, 1,014-point k-mesh for the density of states, spin-polarised): 44 s on 16 vCPUs (AMD EPYC)."]}}